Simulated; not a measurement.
{"formula": "Cs2HgPtCl6", "space_group": "I4/mmm", "property": "electric field gradients and quadrupole couplings", "method": {"name": "r²SCAN+rVV10", "program": "dft", "known_error": "These runs use's own PAW data, which differ from the ground state's."}, "notes": ["The gradients are for atoms at rest. Vzz is the tensor's principal value of largest size. A coupling is the size of eQVzz/h, for the isotope's tabulated quadrupole moment Q (Stone, IAEA, INDC(NDS)-0833, 2021). A site's number counts its element's sites in the structure's order.", "Spin–orbit coupling is left out, which can move the gradients at and beside Hg and Pt. In our tests it moved some heavy elements' by next to nothing, and Bi's in Bi₂Se₃ by over half.", "We haven't compared a gradient at Hg with measurement, so the known error doesn't cover it.", "The remaining notes are on the crystal's structure and ground state.", "In our tests on compounds of Rh, Ir, Pd, Pt or Au with oxygen or a halogen, the gap in r²SCAN+rVV10 was typically 30 to 50% narrower than HSE06's, which may itself be too wide.", "With spin–orbit coupling a gap in r²SCAN+rVV10 is usually too narrow, so it needn't be nearer the real one than the gap without."], "values": {"sites": {"Cs": {"Vzz_1e21_V_per_m2": -0.44, "asymmetry": 0.0, "isotope": "133Cs", "quadrupole_coupling_size_MHz": 0.036, "highest_NQR_line_MHz": 0.008}, "Hg": {"Vzz_1e21_V_per_m2": -51.1, "asymmetry": 0.0, "Vzz_axis": "along c (towards a neighbouring Cl)", "isotope": "201Hg", "quadrupole_coupling_size_MHz": 479, "highest_NQR_line_MHz": 239}, "Pt": {"Vzz_1e21_V_per_m2": null}, "Cl1": {"Vzz_1e21_V_per_m2": 23.2, "asymmetry": 0.0, "isotope": "35Cl", "quadrupole_coupling_size_MHz": 45.8, "highest_NQR_line_MHz": 22.9}, "Cl2": {"Vzz_1e21_V_per_m2": 21.1, "asymmetry": 0.07, "isotope": "35Cl", "quadrupole_coupling_size_MHz": 41.7, "highest_NQR_line_MHz": 20.9}}}, "structure": {"cell": {"a": 7.416, "c": 10.703}, "sites": [["Cs", "4d", 0, 0.5, 0.25], ["Hg", "2a", 0, 0, 0], ["Pt", "2b", 0, 0, 0.5], ["Cl", "4e", 0, 0, 0.2194], ["Cl", "8h", 0.2795, 0.2795, 0]], "relaxed_in": "r²SCAN+rVV10", "starting_structure": "a calculated one, made by putting other elements into a structure from the Materials Project or the Crystallography Open Database and relaxing it with the learned potential PET-OMat"}, "ground_state": {"method": "r²SCAN+rVV10", "program": "dft", "energy_above_hull_meV_per_atom": 31, "magnetic_order": "none"}, "notes_on_the_results": {"notes": ["In 10²¹ V/m², Vzz comes out as −15.5 (asymmetry 0.00) at Pt. That isn't given as a value, since it's what is left of large parts that cancel, on which our codes have disagreed."]}, "run_times": {"this_property": ["r²SCAN+rVV10 single point with electric field gradients (10 atoms, 5×5×5 k-mesh): 7 s on 4 vCPUs (Intel Xeon)."]}}